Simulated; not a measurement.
{"material": "amorphous Cu₅₅Fe₂₁Al₁₉P₅", "nominal_atomic_percent": {"Al": 19.0, "Cu": 55.0, "Fe": 21.0, "P": 5.0}, "how_its_cells_were_made": "The learned potential PET-OMat-S 1.0 cooled 6 melts of about 100 atoms (starting temperature 1500 to 1700 K) at 16 to 56 K/ps, with its pressure corrected to DFT's, to 45% of their starting temperature, and then to 300 K in a few ps. VASP, in r²SCAN at one k-point, with collinear spin from a ferromagnetic start, then relaxed each glass's atoms and volume at 0 K. So fast a quench leaves more disorder than a real glass has, and the composition may really crystallise or unmix.", "cell": "Number 5 of 5. One cell's values scatter about the glass's.", "atoms_in_the_cell": {"Al": 19, "Cu": 54, "Fe": 21, "P": 5}, "structure": {"method": "A learned potential's quench, relaxed in r²SCAN by VASP.", "cubic_cell_side_angstrom": 10.733, "positions_angstrom": {"Al": [[0.33, 5.79, 2.3], [0.18, 7.08, 4.63], [9.57, 3.02, 9.7], [4.94, 4.19, 8.81], [8.18, 8.07, 1.05], [6.82, 9.6, 10.01], [9.25, 4.51, 4.46], [1.64, 9.02, 10.72], [8.58, 5.39, 0.41], [7.43, 8.49, 7.46], [3.66, 6.61, 7.57], [2.89, 9.58, 8.38], [4.02, 10.62, 4.4], [0.29, 0.54, 9.84], [2.24, 3.92, 2.01], [0.94, 5.53, 6.92], [1.1, 2.66, 5.99], [9.94, 7.72, 7.37], [4.07, 5.73, 0.56]], "Cu": [[8.27, 2.03, 3.21], [10.27, 7.28, 0.07], [3.0, 4.07, 7.07], [9.6, 8.69, 3.08], [5.48, 2.77, 4.49], [5.6, 2.45, 7.11], [2.44, 5.2, 9.29], [8.58, 7.98, 5.31], [6.03, 9.1, 1.54], [3.25, 3.9, 4.48], [4.52, 0.87, 9.15], [9.86, 1.56, 1.13], [2.22, 8.66, 4.2], [8.4, 0.8, 9.97], [1.87, 6.59, 0.52], [4.59, 0.07, 6.88], [6.24, 9.57, 5.45], [9.3, 9.3, 9.3], [6.69, 0.18, 8.0], [0.98, 8.1, 2.21], [10.21, 9.72, 0.91], [1.96, 1.28, 4.14], [0.48, 9.86, 7.8], [10.44, 1.39, 7.63], [1.14, 7.32, 8.9], [8.11, 6.0, 6.78], [0.05, 2.64, 3.58], [10.5, 0.22, 3.17], [9.63, 3.87, 1.94], [7.75, 2.83, 0.65], [3.54, 1.96, 5.87], [6.46, 2.32, 9.44], [7.45, 3.69, 5.83], [5.22, 4.77, 6.28], [0.36, 4.79, 0.04], [3.52, 7.61, 9.77], [9.46, 1.73, 5.4], [5.82, 7.21, 6.1], [6.24, 4.84, 0.09], [2.76, 6.33, 5.34], [10.65, 9.52, 5.26], [8.86, 10.4, 6.82], [3.86, 8.65, 6.07], [1.56, 8.04, 6.59], [7.18, 8.38, 3.46], [7.0, 1.17, 5.6], [6.19, 0.32, 3.31], [5.17, 8.69, 8.28], [8.4, 10.42, 4.33], [5.86, 7.38, 10.57], [2.1, 10.53, 6.04], [2.18, 1.19, 8.05], [8.09, 10.58, 1.73], [8.75, 6.43, 2.88]], "Fe": [[4.46, 2.9, 0.38], [0.89, 3.45, 8.46], [5.98, 6.51, 2.21], [6.94, 5.81, 4.45], [8.15, 2.14, 7.64], [3.59, 8.19, 1.63], [7.24, 4.4, 2.63], [2.82, 0.66, 0.19], [1.31, 2.62, 0.03], [7.65, 4.43, 8.69], [3.85, 1.8, 2.46], [5.85, 0.85, 0.65], [4.74, 4.3, 2.44], [8.11, 7.04, 9.36], [9.74, 3.84, 7.02], [4.71, 8.1, 3.76], [2.21, 10.22, 2.25], [0.96, 4.72, 4.5], [6.11, 6.32, 8.4], [9.89, 5.49, 8.79], [2.87, 6.22, 2.87]], "P": [[1.37, 1.51, 1.94], [3.0, 2.8, 9.34], [4.32, 10.41, 1.76], [4.72, 5.85, 4.17], [6.09, 2.46, 2.23]]}}, "density": {"method": "The volume that VASP's r²SCAN gave after the learned potential's quench.", "known_error": "Against 31 measured amorphous metals it was 3% high on average, and its root-mean-square error in a change was 9%.", "g_per_cm3": 7.08}}